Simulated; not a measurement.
{"material": "amorphous Zr₀.₉Er₀.₁O₁.₉₅ on 4H-SiC", "family": "amorphous insulators on GaN and silicon carbide", "design": {"channel": "4H-SiC", "host": "Zr", "guest": "Er", "share": 0.1, "nitrogen": 0}, "what": "one periodic stack of amorphous Zr₀.₉Er₀.₁O₁.₉₅ and 4H-SiC(0001), with two interfaces", "formula": "Er4Zr31C120H24O80Si120", "method": "Quenched from the melt with the learned potential PET-MAD, and partly relaxed in r²SCAN (our DFT code) with the channel's inner planes held. The barriers use this stack's line-up, HSE06 edges for the channel, and dielectric-dependent PBE0 edges for the vibrating glass. The channel is two mirrored halves, whose backs are capped with hydrogen and face each other across a gap.", "check_against_measurements": {"summary": "Barriers for holes were compared with 18 photoemission values from three groups, mostly of simple oxides on GaN. A change of insulator within one group's values was 0.63 eV off, against 1.03 eV for predicting no change, but among the metal oxides alone it was hardly better than predicting no change. Barriers for electrons failed the same check (1.6 eV off, no better than no change), and oxynitrides, the interface's own dipole and the other properties are unchecked.", "properties": {"barrier for holes": {"bar": "missed, with an error in a change of 0.63 eV, where 0.5 was allowed and predicting no change gives 1.03", "least_change_taken_as_resolved": "0.65 eV"}}, "failed": {"barrier for electrons": "an error in a change of 1.63 eV, against a bar of 0.50 and 1.60 for predicting no change"}}, "known_limit": "Against 12 measured cases on GaN and SiC, ten of this method's conduction edges were within about 0.8 eV, as often high as low. MgO's was about 3 eV too low, and that of an oxide of Al and Ti 1.5 eV too high. So a change in the barrier for electrons between insulators was no better than predicting none. Where our DFT code holds a lanthanide's 4f shell in the core, it uses pslibrary's PAW files with an added f projector. That projector was set by agreement with VASP, so a repeat in VASP isn't wholly independent.", "caveats": ["The learned potential treated Er as Y. DFT has Er with its 4f shell in the core, so the edges leave out any 4f levels.", "By our own rule, a cell is partly crystallised if its cations' strongest Bragg peak is over half a perfect crystal's. Glassy ones have 0.15 to 0.4 of it, and some lie between.", "The hybrid's gaps of these glasses can miss those of real films by about 2 eV either way. Silica's is 9.9 eV against a measured 8.9 (Afanas'ev and Stesmans, 2000), and MgO's barriers on GaN are 2.3 eV for holes and 0.1 for electrons, against a measured 1.2 and 2.8 (Supardan and colleagues, 2019)."], "quench_ps": 13.8, "partly_crystallised": false, "strongest_bragg_peak_of_the_cations": 0.351, "barriers_ev": {"electrons": 0.16, "holes": 2.25}, "r2scan_gap_at_one_k_point_ev": 2.535, "largest_force_left_ev_angstrom": 0.066, "structure_from_learned_potential": {"lattice_angstrom": [[9.228, 5.328, 0.0], [-9.228, 5.328, 0.0], [0.0, 0.0, 45.397]], "sites_fractional": [["Si", 0.0052, 0.5015, 0.6029], ["Si", 0.1659, 0.8366, 0.6012], ["Si", 0.0027, 0.0017, 0.6048], ["Si", 0.169, 0.3338, 0.6045], ["Si", 0.3358, 0.6679, 0.6031], ["Si", 0.3336, 0.1695, 0.605], ["Si", 0.5, 0.4996, 0.6033], ["Si", 0.6678, 0.8341, 0.6025], ["Si", 0.4989, 0.9973, 0.6046], ["Si", 0.6754, 0.3399, 0.6059], ["Si", 0.8333, 0.6703, 0.6028], ["Si", 0.839, 0.1703, 0.6039], ["C", 0.169, 0.6689, 0.5892], ["C", 0.3361, 0.0039, 0.5901], ["C", 0.1677, 0.1679, 0.5901], ["C", 0.334, 0.4998, 0.5899], ["C", 0.5015, 0.8344, 0.5892], ["C", 0.5041, 0.3342, 0.5912], ["C", 0.6658, 0.6663, 0.5893], ["C", 0.8361, 0.0021, 0.5903], ["C", 0.6683, 0.168, 0.5918], ["C", 0.8382, 0.5043, 0.5899], ["C", 0.9987, 0.8355, 0.5891], ["C", 0.0038, 0.3349, 0.5897], ["Si", 0.1669, 0.6668, 0.5479], ["Si", 0.3343, 0.0013, 0.5484], ["Si", 0.1666, 0.1668, 0.5486], ["Si", 0.3332, 0.4996, 0.5483], ["Si", 0.5001, 0.8337, 0.548], ["Si", 0.5008, 0.3331, 0.5489], ["Si", 0.6662, 0.6663, 0.5479], ["Si", 0.8341, 0.0007, 0.5485], ["Si", 0.6666, 0.1669, 0.5491], ["Si", 0.834, 0.5006, 0.5483], ["Si", 0.9994, 0.8338, 0.5479], ["Si", 0.0007, 0.3333, 0.5482], ["C", 0.1667, 0.5, 0.5344], ["C", 0.3333, 0.8333, 0.5344], ["C", 0.1667, 1.0, 0.5344], ["C", 0.3333, 0.3333, 0.5344], ["C", 0.5, 0.6667, 0.5344], ["C", 0.5, 0.1667, 0.5344], ["C", 0.6667, 0.5, 0.5344], ["C", 0.8333, 0.8333, 0.5344], ["C", 0.6667, 1.0, 0.5344], ["C", 0.8333, 0.3333, 0.5344], ["C", 0.0, 0.6667, 0.5344], ["C", 0.0, 0.1667, 0.5344], ["Si", 0.1667, 0.5, 0.4927], ["Si", 0.3333, 0.8333, 0.4927], ["Si", 0.1667, 1.0, 0.4927], ["Si", 0.3333, 0.3333, 0.4927], ["Si", 0.5, 0.6667, 0.4927], ["Si", 0.5, 0.1667, 0.4927], ["Si", 0.6667, 0.5, 0.4927], ["Si", 0.8333, 0.8333, 0.4927], ["Si", 0.6667, 1.0, 0.4927], ["Si", 0.8333, 0.3333, 0.4927], ["Si", 0.0, 0.6667, 0.4927], ["Si", 0.0, 0.1667, 0.4927], ["C", 0.1667, 0.6667, 0.4788], ["C", 0.3333, 0.0, 0.4788], ["C", 0.1667, 0.1667, 0.4788], ["C", 0.3333, 0.5, 0.4788], ["C", 0.5, 0.8333, 0.4788], ["C", 0.5, 0.3333, 0.4788], ["C", 0.6667, 0.6667, 0.4788], ["C", 0.8333, 0.0, 0.4788], ["C", 0.6667, 0.1667, 0.4788], ["C", 0.8333, 0.5, 0.4788], ["C", 0.0, 0.8333, 0.4788], ["C", 0.0, 0.3333, 0.4788], ["Si", 0.1667, 0.6667, 0.4373], ["Si", 0.3333, 0.0, 0.4373], ["Si", 0.1667, 0.1667, 0.4373], ["Si", 0.3333, 0.5, 0.4373], ["Si", 0.5, 0.8333, 0.4373], ["Si", 0.5, 0.3333, 0.4373], ["Si", 0.6667, 0.6667, 0.4373], ["Si", 0.8333, 0.0, 0.4373], ["Si", 0.6667, 0.1667, 0.4373], ["Si", 0.8333, 0.5, 0.4373], ["Si", 0.0, 0.8333, 0.4373], ["Si", 0.0, 0.3333, 0.4373], ["C", 1.0, 0.5, 0.4235], ["C", 0.1667, 0.8333, 0.4235], ["C", 0.0, 0.0, 0.4235], ["C", 0.1667, 0.3333, 0.4235], ["C", 0.3333, 0.6667, 0.4235], ["C", 0.3333, 0.1667, 0.4235], ["C", 0.5, 0.5, 0.4235], ["C", 0.6667, 0.8333, 0.4235], ["C", 0.5, 1.0, 0.4235], ["C", 0.6667, 0.3333, 0.4235], ["C", 0.8333, 0.6667, 0.4235], ["C", 0.8333, 0.1667, 0.4235], ["Si", 1.0, 0.5, 0.3818], ["Si", 0.1667, 0.8333, 0.3818], ["Si", 0.0, 0.0, 0.3818], ["Si", 0.1667, 0.3333, 0.3818], ["Si", 0.3333, 0.6667, 0.3818], ["Si", 0.3333, 0.1667, 0.3818], ["Si", 0.5, 0.5, 0.3818], ["Si", 0.6667, 0.8333, 0.3818], ["Si", 0.5, 1.0, 0.3818], ["Si", 0.6667, 0.3333, 0.3818], ["Si", 0.8333, 0.6667, 0.3818], ["Si", 0.8333, 0.1667, 0.3818], ["C", 0.1667, 0.6667, 0.3679], ["C", 0.3333, 0.0, 0.3679], ["C", 0.1667, 0.1667, 0.3679], ["C", 0.3333, 0.5, 0.3679], ["C", 0.5, 0.8333, 0.3679], ["C", 0.5, 0.3333, 0.3679], ["C", 0.6667, 0.6667, 0.3679], ["C", 0.8333, 0.0, 0.3679], ["C", 0.6667, 0.1667, 0.3679], ["C", 0.8333, 0.5, 0.3679], ["C", 0.0, 0.8333, 0.3679], ["C", 0.0, 0.3333, 0.3679], ["H", 0.1667, 0.6667, 0.3443], ["H", 0.3333, 0.0, 0.3443], ["H", 0.1667, 0.1667, 0.3443], ["H", 0.3333, 0.5, 0.3443], ["H", 0.5, 0.8333, 0.3443], ["H", 0.5, 0.3333, 0.3443], ["H", 0.6667, 0.6667, 0.3443], ["H", 0.8333, 0.0, 0.3443], ["H", 0.6667, 0.1667, 0.3443], ["H", 0.8333, 0.5, 0.3443], ["H", 0.0, 0.8333, 0.3443], ["H", 0.0, 0.3333, 0.3443], ["Si", 0.9969, 0.5015, 0.9999], ["Si", 0.1653, 0.8413, 0.9993], ["Si", 0.9978, 0.0036, 0.0017], ["Si", 0.1625, 0.3355, 0.999], ["Si", 0.3396, 0.6716, 0.9987], ["Si", 0.3326, 0.1711, 0.9988], ["Si", 0.5018, 0.5059, 0.9978], ["Si", 0.6688, 0.8402, 0.0014], ["Si", 0.4946, 0.004, 0.9986], ["Si", 0.6641, 0.3363, 0.9998], ["Si", 0.8338, 0.6699, 1.0], ["Si", 0.8282, 0.1674, 0.0014], ["C", 0.1684, 0.6706, 0.0116], ["C", 0.3307, 0.004, 0.0139], ["C", 0.1662, 0.1711, 0.0134], ["C", 0.3334, 0.5023, 0.0123], ["C", 0.5, 0.8385, 0.0134], ["C", 0.499, 0.3387, 0.0128], ["C", 0.667, 0.6701, 0.0134], ["C", 0.8324, 0.0037, 0.0153], ["C", 0.6618, 0.1687, 0.0136], ["C", 0.8323, 0.5028, 0.0138], ["C", 0.9984, 0.8355, 0.0142], ["C", 0.9976, 0.3363, 0.014], ["Si", 0.1674, 0.6675, 0.0546], ["Si", 0.3329, 0.0008, 0.0552], ["Si", 0.167, 0.1677, 0.0552], ["Si", 0.3335, 0.5003, 0.0547], ["Si", 0.4996, 0.8343, 0.0552], ["Si", 0.4996, 0.3344, 0.0548], ["Si", 0.6666, 0.6668, 0.0552], ["Si", 0.8331, 0.0005, 0.0562], ["Si", 0.6652, 0.1668, 0.0552], ["Si", 0.8331, 0.5003, 0.0554], ["Si", 0.9999, 0.8335, 0.0556], ["Si", 0.9998, 0.3341, 0.0554], ["C", 0.1667, 0.5, 0.0692], ["C", 0.3333, 0.8333, 0.0692], ["C", 0.1667, 1.0, 0.0692], ["C", 0.3333, 0.3333, 0.0692], ["C", 0.5, 0.6667, 0.0692], ["C", 0.5, 0.1667, 0.0692], ["C", 0.6667, 0.5, 0.0692], ["C", 0.8333, 0.8333, 0.0692], ["C", 0.6667, 1.0, 0.0692], ["C", 0.8333, 0.3333, 0.0692], ["C", 0.0, 0.6667, 0.0692], ["C", 0.0, 0.1667, 0.0692], ["Si", 0.1667, 0.5, 0.1109], ["Si", 0.3333, 0.8333, 0.1109], ["Si", 0.1667, 1.0, 0.1109], ["Si", 0.3333, 0.3333, 0.1109], ["Si", 0.5, 0.6667, 0.1109], ["Si", 0.5, 0.1667, 0.1109], ["Si", 0.6667, 0.5, 0.1109], ["Si", 0.8333, 0.8333, 0.1109], ["Si", 0.6667, 1.0, 0.1109], ["Si", 0.8333, 0.3333, 0.1109], ["Si", 0.0, 0.6667, 0.1109], ["Si", 0.0, 0.1667, 0.1109], ["C", 0.1667, 0.6667, 0.1248], ["C", 0.3333, 0.0, 0.1248], ["C", 0.1667, 0.1667, 0.1248], ["C", 0.3333, 0.5, 0.1248], ["C", 0.5, 0.8333, 0.1248], ["C", 0.5, 0.3333, 0.1248], ["C", 0.6667, 0.6667, 0.1248], ["C", 0.8333, 0.0, 0.1248], ["C", 0.6667, 0.1667, 0.1248], ["C", 0.8333, 0.5, 0.1248], ["C", 0.0, 0.8333, 0.1248], ["C", 0.0, 0.3333, 0.1248], ["Si", 0.1667, 0.6667, 0.1664], ["Si", 0.3333, 0.0, 0.1664], ["Si", 0.1667, 0.1667, 0.1664], ["Si", 0.3333, 0.5, 0.1664], ["Si", 0.5, 0.8333, 0.1664], ["Si", 0.5, 0.3333, 0.1664], ["Si", 0.6667, 0.6667, 0.1664], ["Si", 0.8333, 0.0, 0.1664], ["Si", 0.6667, 0.1667, 0.1664], ["Si", 0.8333, 0.5, 0.1664], ["Si", 0.0, 0.8333, 0.1664], ["Si", 0.0, 0.3333, 0.1664], ["C", 1.0, 0.5, 0.1801], ["C", 0.1667, 0.8333, 0.1801], ["C", 0.0, 0.0, 0.1801], ["C", 0.1667, 0.3333, 0.1801], ["C", 0.3333, 0.6667, 0.1801], ["C", 0.3333, 0.1667, 0.1801], ["C", 0.5, 0.5, 0.1801], ["C", 0.6667, 0.8333, 0.1801], ["C", 0.5, 1.0, 0.1801], ["C", 0.6667, 0.3333, 0.1801], ["C", 0.8333, 0.6667, 0.1801], ["C", 0.8333, 0.1667, 0.1801], ["Si", 1.0, 0.5, 0.2218], ["Si", 0.1667, 0.8333, 0.2218], ["Si", 0.0, 0.0, 0.2218], ["Si", 0.1667, 0.3333, 0.2218], ["Si", 0.3333, 0.6667, 0.2218], ["Si", 0.3333, 0.1667, 0.2218], ["Si", 0.5, 0.5, 0.2218], ["Si", 0.6667, 0.8333, 0.2218], ["Si", 0.5, 1.0, 0.2218], ["Si", 0.6667, 0.3333, 0.2218], ["Si", 0.8333, 0.6667, 0.2218], ["Si", 0.8333, 0.1667, 0.2218], ["C", 0.1667, 0.6667, 0.2357], ["C", 0.3333, 0.0, 0.2357], ["C", 0.1667, 0.1667, 0.2357], ["C", 0.3333, 0.5, 0.2357], ["C", 0.5, 0.8333, 0.2357], ["C", 0.5, 0.3333, 0.2357], ["C", 0.6667, 0.6667, 0.2357], ["C", 0.8333, 0.0, 0.2357], ["C", 0.6667, 0.1667, 0.2357], ["C", 0.8333, 0.5, 0.2357], ["C", 0.0, 0.8333, 0.2357], ["C", 0.0, 0.3333, 0.2357], ["H", 0.1667, 0.6667, 0.2593], ["H", 0.3333, 0.0, 0.2593], ["H", 0.1667, 0.1667, 0.2593], ["H", 0.3333, 0.5, 0.2593], ["H", 0.5, 0.8333, 0.2593], ["H", 0.5, 0.3333, 0.2593], ["H", 0.6667, 0.6667, 0.2593], ["H", 0.8333, 0.0, 0.2593], ["H", 0.6667, 0.1667, 0.2593], ["H", 0.8333, 0.5, 0.2593], ["H", 0.0, 0.8333, 0.2593], ["H", 0.0, 0.3333, 0.2593], ["O", 0.9764, 0.2115, 0.7485], ["O", 0.0628, 0.736, 0.6836], ["O", 0.4122, 0.2797, 0.7443], ["O", 0.5398, 0.8097, 0.8955], ["O", 0.6234, 0.241, 0.8372], ["Zr", 0.8795, 0.604, 0.7885], ["O", 0.4128, 0.036, 0.7906], ["O", 0.6333, 0.6566, 0.7416], ["O", 0.3186, 0.9869, 0.6827], ["O", 0.8704, 0.3343, 0.9163], ["Zr", 0.3404, 0.3281, 0.6726], ["O", 0.1137, 0.7115, 0.79], ["Zr", 0.3869, 0.1073, 0.8408], ["O", 0.71, 0.8649, 0.8357], ["O", 0.4762, 0.0041, 0.963], ["O", 0.6436, 0.2522, 0.7442], ["O", 0.9896, 0.5037, 0.963], ["O", 0.263, 0.3997, 0.7743], ["Zr", 0.1557, 0.4416, 0.8628], ["O", 0.9606, 0.1103, 0.8124], ["O", 0.7449, 0.7639, 0.9124], ["O", 0.9522, 0.9366, 0.867], ["O", 0.2943, 0.7149, 0.7038], ["O", 0.8712, 0.6798, 0.8312], ["O", 0.4707, 0.5147, 0.6973], ["Zr", 0.7645, 0.1379, 0.7402], ["O", 0.4104, 0.2651, 0.8113], ["Zr", 0.1072, 0.9565, 0.6748], ["O", 0.5141, 0.5323, 0.9613], ["O", 0.1614, 0.8427, 0.6368], ["Zr", 0.9528, 0.8598, 0.9339], ["O", 0.4129, 0.7375, 0.7777], ["Zr", 0.216, 0.5711, 0.7893], ["O", 0.5575, 0.0081, 0.7146], ["O", 0.9283, 0.8347, 0.7816], ["O", 0.6696, 0.8433, 0.965], ["O", 0.9478, 0.4302, 0.8576], ["O", 0.1581, 0.8479, 0.9629], ["Zr", 0.5948, 0.4537, 0.7294], ["O", 0.4945, 0.4987, 0.6399], ["O", 0.2231, 0.5869, 0.8967], ["O", 0.6683, 0.829, 0.6384], ["Zr", 0.5984, 0.2727, 0.7894], ["O", 0.3288, 0.1479, 0.8783], ["Er", 0.4927, 0.7598, 0.7301], ["Zr", 0.1995, 0.2401, 0.8061], ["O", 0.0102, 0.9974, 0.6407], ["O", 0.9056, 0.65, 0.7433], ["O", 0.4894, 0.9739, 0.6408], ["O", 0.3228, 0.1801, 0.6407], ["Zr", 0.9134, 0.9068, 0.8231], ["O", 0.7096, 0.1285, 0.7901], ["O", 0.8535, 0.1783, 0.6401], ["Zr", 0.3721, 0.0566, 0.9318], ["Zr", 0.4245, 0.115, 0.7175], ["Zr", 0.3408, 0.7804, 0.8733], ["O", 0.9842, 0.997, 0.966], ["O", 0.9802, 0.6818, 0.9133], ["Zr", 0.5511, 0.7031, 0.9366], ["O", 0.0107, 0.4952, 0.6394], ["O", 0.1326, 0.5371, 0.7499], ["O", 0.3053, 0.6219, 0.8391], ["Er", 0.6761, 0.0077, 0.6696], ["O", 0.7949, 0.131, 0.8624], ["O", 0.157, 0.1031, 0.7682], ["O", 0.7095, 0.3682, 0.6413], ["O", 0.203, 0.2815, 0.8499], ["O", 0.2211, 0.1457, 0.7009], ["O", 0.1463, 0.7555, 0.8595], ["O", 0.3138, 0.868, 0.9103], ["O", 0.3397, 0.1722, 0.9631], ["Zr", 0.8673, 0.5358, 0.6663], ["O", 0.5539, 0.1541, 0.9058], ["Zr", 0.9744, 0.2356, 0.9355], ["O", 0.7402, 0.5735, 0.6933], ["O", 0.1632, 0.0158, 0.8226], ["Zr", 0.1983, 0.9358, 0.7806], ["Zr", 0.7507, 0.922, 0.8813], ["O", 0.1472, 0.0047, 0.9174], ["Zr", 0.8325, 0.8251, 0.7405], ["O", 0.5104, 0.2917, 0.6925], ["Er", 0.5526, 0.9098, 0.8072], ["Zr", 0.9463, 0.6232, 0.8677], ["Zr", 0.7167, 0.2641, 0.881], ["Zr", 0.1284, 0.1252, 0.8849], ["O", 0.671, 0.3507, 0.9637], ["O", 0.8227, 0.6731, 0.6393], ["O", 0.9137, 0.0453, 0.9125], ["Zr", 0.8156, 0.4834, 0.9353], ["O", 0.84, 0.4029, 0.7984], ["O", 0.3329, 0.6732, 0.6388], ["O", 0.4476, 0.948, 0.8445], ["O", 0.6438, 0.8155, 0.6934], ["O", 0.1216, 0.3023, 0.8993], ["O", 0.1754, 0.3535, 0.6973], ["Er", 0.1793, 0.6802, 0.9373], ["Zr", 0.64, 0.661, 0.6687], ["O", 0.1713, 0.3357, 0.641], ["O", 0.8457, 0.1736, 0.6972], ["Zr", 0.0095, 0.3317, 0.6724], ["O", 0.8237, 0.1595, 0.966], ["O", 0.7185, 0.9321, 0.7512], ["Zr", 0.1753, 0.2599, 0.7383], ["O", 0.9632, 0.4676, 0.6962], ["O", 0.9459, 0.9032, 0.7045], ["O", 0.7476, 0.4656, 0.8916], ["O", 0.1437, 0.3317, 0.9631], ["O", 0.3596, 0.679, 0.9617], ["Zr", 0.0972, 0.6717, 0.7258], ["O", 0.6629, 0.4771, 0.7762], ["Zr", 0.8695, 0.2462, 0.8211], ["O", 0.2233, 0.8979, 0.7385], ["O", 0.0874, 0.3862, 0.8155], ["O", 0.8409, 0.6694, 0.963], ["Zr", 0.2893, 0.8, 0.665]]}, "structure_after_r2scan": {"lattice_angstrom": [[9.228, 5.328, 0.0], [-9.228, 5.328, 0.0], [0.0, 0.0, 45.397]], "sites_fractional": [["Si", 0.0042, 0.4981, 0.6031], ["Si", 0.1655, 0.8334, 0.6014], ["Si", 0.0022, 0.9988, 0.6049], ["Si", 0.1678, 0.3308, 0.6043], ["Si", 0.3355, 0.6649, 0.6029], ["Si", 0.3328, 0.1662, 0.6049], ["Si", 0.4984, 0.4962, 0.6031], ["Si", 0.667, 0.8307, 0.6027], ["Si", 0.4986, 0.9939, 0.605], ["Si", 0.6736, 0.3363, 0.6058], ["Si", 0.8328, 0.6672, 0.603], ["Si", 0.8368, 0.1661, 0.6041], ["C", 0.1683, 0.6661, 0.5895], ["C", 0.3356, 0.0008, 0.5904], ["C", 0.167, 0.1653, 0.5902], ["C", 0.333, 0.4971, 0.5899], ["C", 0.5013, 0.8318, 0.5893], ["C", 0.503, 0.3314, 0.5911], ["C", 0.6653, 0.6635, 0.5896], ["C", 0.8352, 0.999, 0.5905], ["C", 0.6671, 0.1651, 0.592], ["C", 0.8374, 0.5015, 0.5901], ["C", 0.9985, 0.8328, 0.5893], ["C", 0.0021, 0.3316, 0.5899], ["Si", 0.1667, 0.6663, 0.548], ["Si", 0.3344, 0.0008, 0.5485], ["Si", 0.1664, 0.1663, 0.5486], ["Si", 0.333, 0.4992, 0.5482], ["Si", 0.5002, 0.8332, 0.5481], ["Si", 0.5006, 0.3326, 0.5488], ["Si", 0.6661, 0.6658, 0.548], ["Si", 0.834, 0.0001, 0.5485], ["Si", 0.6663, 0.1662, 0.5491], ["Si", 0.8341, 0.5003, 0.5484], ["Si", 0.9993, 0.8333, 0.548], ["Si", 0.0004, 0.3327, 0.5483], ["C", 0.1667, 0.5, 0.5344], ["C", 0.3333, 0.8333, 0.5344], ["C", 0.1667, 1.0, 0.5344], ["C", 0.3333, 0.3333, 0.5344], ["C", 0.5, 0.6667, 0.5344], ["C", 0.5, 0.1667, 0.5344], ["C", 0.6667, 0.5, 0.5344], ["C", 0.8333, 0.8333, 0.5344], ["C", 0.6667, 1.0, 0.5344], ["C", 0.8333, 0.3333, 0.5344], ["C", 0.0, 0.6667, 0.5344], ["C", 0.0, 0.1667, 0.5344], ["Si", 0.1667, 0.5, 0.4927], ["Si", 0.3333, 0.8333, 0.4927], ["Si", 0.1667, 1.0, 0.4927], ["Si", 0.3333, 0.3333, 0.4927], ["Si", 0.5, 0.6667, 0.4927], ["Si", 0.5, 0.1667, 0.4927], ["Si", 0.6667, 0.5, 0.4927], ["Si", 0.8333, 0.8333, 0.4927], ["Si", 0.6667, 1.0, 0.4927], ["Si", 0.8333, 0.3333, 0.4927], ["Si", 0.0, 0.6667, 0.4927], ["Si", 0.0, 0.1667, 0.4927], ["C", 0.1667, 0.6667, 0.4788], ["C", 0.3333, 0.0, 0.4788], ["C", 0.1667, 0.1667, 0.4788], ["C", 0.3333, 0.5, 0.4788], ["C", 0.5, 0.8333, 0.4788], ["C", 0.5, 0.3333, 0.4788], ["C", 0.6667, 0.6667, 0.4788], ["C", 0.8333, 0.0, 0.4788], ["C", 0.6667, 0.1667, 0.4788], ["C", 0.8333, 0.5, 0.4788], ["C", 0.0, 0.8333, 0.4788], ["C", 0.0, 0.3333, 0.4788], ["Si", 0.1667, 0.6667, 0.4373], ["Si", 0.3333, 0.0, 0.4373], ["Si", 0.1667, 0.1667, 0.4373], ["Si", 0.3333, 0.5, 0.4373], ["Si", 0.5, 0.8333, 0.4373], ["Si", 0.5, 0.3333, 0.4373], ["Si", 0.6667, 0.6667, 0.4373], ["Si", 0.8333, 0.0, 0.4373], ["Si", 0.6667, 0.1667, 0.4373], ["Si", 0.8333, 0.5, 0.4373], ["Si", 0.0, 0.8333, 0.4373], ["Si", 0.0, 0.3333, 0.4373], ["C", 1.0, 0.5, 0.4235], ["C", 0.1667, 0.8333, 0.4235], ["C", 0.0, 0.0, 0.4235], ["C", 0.1667, 0.3333, 0.4235], ["C", 0.3333, 0.6667, 0.4235], ["C", 0.3333, 0.1667, 0.4235], ["C", 0.5, 0.5, 0.4235], ["C", 0.6667, 0.8333, 0.4235], ["C", 0.5, 1.0, 0.4235], ["C", 0.6667, 0.3333, 0.4235], ["C", 0.8333, 0.6667, 0.4235], ["C", 0.8333, 0.1667, 0.4235], ["Si", 1.0, 0.5, 0.3818], ["Si", 0.1667, 0.8333, 0.3818], ["Si", 0.0, 0.0, 0.3818], ["Si", 0.1667, 0.3333, 0.3818], ["Si", 0.3333, 0.6667, 0.3818], ["Si", 0.3333, 0.1667, 0.3818], ["Si", 0.5, 0.5, 0.3818], ["Si", 0.6667, 0.8333, 0.3818], ["Si", 0.5, 1.0, 0.3818], ["Si", 0.6667, 0.3333, 0.3818], ["Si", 0.8333, 0.6667, 0.3818], ["Si", 0.8333, 0.1667, 0.3818], ["C", 0.1667, 0.6667, 0.3679], ["C", 0.3333, 0.0, 0.3679], ["C", 0.1667, 0.1667, 0.3679], ["C", 0.3333, 0.5, 0.3679], ["C", 0.5, 0.8333, 0.3679], ["C", 0.5, 0.3333, 0.3679], ["C", 0.6667, 0.6667, 0.3679], ["C", 0.8333, 0.0, 0.3679], ["C", 0.6667, 0.1667, 0.3679], ["C", 0.8333, 0.5, 0.3679], ["C", 0.0, 0.8333, 0.3679], ["C", 0.0, 0.3333, 0.3679], ["H", 0.1667, 0.6667, 0.3443], ["H", 0.3333, 0.0, 0.3443], ["H", 0.1667, 0.1667, 0.3443], ["H", 0.3333, 0.5, 0.3443], ["H", 0.5, 0.8333, 0.3443], ["H", 0.5, 0.3333, 0.3443], ["H", 0.6667, 0.6667, 0.3443], ["H", 0.8333, 0.0, 0.3443], ["H", 0.6667, 0.1667, 0.3443], ["H", 0.8333, 0.5, 0.3443], ["H", 0.0, 0.8333, 0.3443], ["H", 0.0, 0.3333, 0.3443], ["Si", 0.9968, 0.499, 0.0003], ["Si", 0.1655, 0.8374, 0.9992], ["Si", 0.9972, 0.0003, 0.0013], ["Si", 0.1616, 0.332, 0.9991], ["Si", 0.3385, 0.6683, 0.999], ["Si", 0.3324, 0.1673, 0.9987], ["Si", 0.5007, 0.5022, 0.9985], ["Si", 0.6678, 0.8369, 0.0015], ["Si", 0.4949, 0.0006, 0.999], ["Si", 0.6641, 0.3336, 0.0002], ["Si", 0.8332, 0.6666, 0.0002], ["Si", 0.8284, 0.1649, 0.0015], ["C", 0.1681, 0.668, 0.0119], ["C", 0.3306, 0.0009, 0.0139], ["C", 0.1659, 0.1678, 0.0132], ["C", 0.3321, 0.4992, 0.0124], ["C", 0.4997, 0.8355, 0.0136], ["C", 0.4984, 0.3354, 0.0129], ["C", 0.6667, 0.6675, 0.0135], ["C", 0.8323, 0.001, 0.0152], ["C", 0.6621, 0.1663, 0.0137], ["C", 0.832, 0.5003, 0.014], ["C", 0.9986, 0.8332, 0.0139], ["C", 0.9973, 0.3338, 0.0141], ["Si", 0.1674, 0.667, 0.0547], ["Si", 0.3327, 0.0002, 0.0552], ["Si", 0.1669, 0.1669, 0.055], ["Si", 0.3331, 0.4995, 0.0548], ["Si", 0.4996, 0.8338, 0.0553], ["Si", 0.4994, 0.3337, 0.0549], ["Si", 0.6667, 0.6664, 0.0553], ["Si", 0.833, 0.9999, 0.0561], ["Si", 0.6653, 0.1663, 0.0553], ["Si", 0.833, 0.4999, 0.0555], ["Si", 0.9999, 0.8332, 0.0554], ["Si", 0.9996, 0.3335, 0.0555], ["C", 0.1667, 0.5, 0.0692], ["C", 0.3333, 0.8333, 0.0692], ["C", 0.1667, 1.0, 0.0692], ["C", 0.3333, 0.3333, 0.0692], ["C", 0.5, 0.6667, 0.0692], ["C", 0.5, 0.1667, 0.0692], ["C", 0.6667, 0.5, 0.0692], ["C", 0.8333, 0.8333, 0.0692], ["C", 0.6667, 1.0, 0.0692], ["C", 0.8333, 0.3333, 0.0692], ["C", 0.0, 0.6667, 0.0692], ["C", 0.0, 0.1667, 0.0692], ["Si", 0.1667, 0.5, 0.1109], ["Si", 0.3333, 0.8333, 0.1109], ["Si", 0.1667, 1.0, 0.1109], ["Si", 0.3333, 0.3333, 0.1109], ["Si", 0.5, 0.6667, 0.1109], ["Si", 0.5, 0.1667, 0.1109], ["Si", 0.6667, 0.5, 0.1109], ["Si", 0.8333, 0.8333, 0.1109], ["Si", 0.6667, 1.0, 0.1109], ["Si", 0.8333, 0.3333, 0.1109], ["Si", 0.0, 0.6667, 0.1109], ["Si", 0.0, 0.1667, 0.1109], ["C", 0.1667, 0.6667, 0.1248], ["C", 0.3333, 0.0, 0.1248], ["C", 0.1667, 0.1667, 0.1248], ["C", 0.3333, 0.5, 0.1248], ["C", 0.5, 0.8333, 0.1248], ["C", 0.5, 0.3333, 0.1248], ["C", 0.6667, 0.6667, 0.1248], ["C", 0.8333, 0.0, 0.1248], ["C", 0.6667, 0.1667, 0.1248], ["C", 0.8333, 0.5, 0.1248], ["C", 0.0, 0.8333, 0.1248], ["C", 0.0, 0.3333, 0.1248], ["Si", 0.1667, 0.6667, 0.1664], ["Si", 0.3333, 0.0, 0.1664], ["Si", 0.1667, 0.1667, 0.1664], ["Si", 0.3333, 0.5, 0.1664], ["Si", 0.5, 0.8333, 0.1664], ["Si", 0.5, 0.3333, 0.1664], ["Si", 0.6667, 0.6667, 0.1664], ["Si", 0.8333, 0.0, 0.1664], ["Si", 0.6667, 0.1667, 0.1664], ["Si", 0.8333, 0.5, 0.1664], ["Si", 0.0, 0.8333, 0.1664], ["Si", 0.0, 0.3333, 0.1664], ["C", 1.0, 0.5, 0.1801], ["C", 0.1667, 0.8333, 0.1801], ["C", 0.0, 0.0, 0.1801], ["C", 0.1667, 0.3333, 0.1801], ["C", 0.3333, 0.6667, 0.1801], ["C", 0.3333, 0.1667, 0.1801], ["C", 0.5, 0.5, 0.1801], ["C", 0.6667, 0.8333, 0.1801], ["C", 0.5, 1.0, 0.1801], ["C", 0.6667, 0.3333, 0.1801], ["C", 0.8333, 0.6667, 0.1801], ["C", 0.8333, 0.1667, 0.1801], ["Si", 1.0, 0.5, 0.2218], ["Si", 0.1667, 0.8333, 0.2218], ["Si", 0.0, 0.0, 0.2218], ["Si", 0.1667, 0.3333, 0.2218], ["Si", 0.3333, 0.6667, 0.2218], ["Si", 0.3333, 0.1667, 0.2218], ["Si", 0.5, 0.5, 0.2218], ["Si", 0.6667, 0.8333, 0.2218], ["Si", 0.5, 1.0, 0.2218], ["Si", 0.6667, 0.3333, 0.2218], ["Si", 0.8333, 0.6667, 0.2218], ["Si", 0.8333, 0.1667, 0.2218], ["C", 0.1667, 0.6667, 0.2357], ["C", 0.3333, 0.0, 0.2357], ["C", 0.1667, 0.1667, 0.2357], ["C", 0.3333, 0.5, 0.2357], ["C", 0.5, 0.8333, 0.2357], ["C", 0.5, 0.3333, 0.2357], ["C", 0.6667, 0.6667, 0.2357], ["C", 0.8333, 0.0, 0.2357], ["C", 0.6667, 0.1667, 0.2357], ["C", 0.8333, 0.5, 0.2357], ["C", 0.0, 0.8333, 0.2357], ["C", 0.0, 0.3333, 0.2357], ["H", 0.1667, 0.6667, 0.2593], ["H", 0.3333, 0.0, 0.2593], ["H", 0.1667, 0.1667, 0.2593], ["H", 0.3333, 0.5, 0.2593], ["H", 0.5, 0.8333, 0.2593], ["H", 0.5, 0.3333, 0.2593], ["H", 0.6667, 0.6667, 0.2593], ["H", 0.8333, 0.0, 0.2593], ["H", 0.6667, 0.1667, 0.2593], ["H", 0.8333, 0.5, 0.2593], ["H", 0.0, 0.8333, 0.2593], ["H", 0.0, 0.3333, 0.2593], ["O", 0.9698, 0.1883, 0.7486], ["O", 0.0622, 0.7249, 0.6837], ["O", 0.4072, 0.2658, 0.7441], ["O", 0.5366, 0.7927, 0.8953], ["O", 0.6209, 0.2232, 0.8377], ["Zr", 0.8775, 0.5873, 0.7882], ["O", 0.4082, 0.0127, 0.792], ["O", 0.6246, 0.6405, 0.7422], ["O", 0.3157, 0.9754, 0.6828], ["O", 0.8721, 0.3226, 0.9168], ["Zr", 0.3344, 0.3202, 0.672], ["O", 0.11, 0.6941, 0.7909], ["Zr", 0.3875, 0.0863, 0.8403], ["O", 0.7054, 0.8501, 0.835], ["O", 0.4769, 0.9973, 0.9634], ["O", 0.6331, 0.2255, 0.7449], ["O", 0.9909, 0.5017, 0.9634], ["O", 0.2554, 0.379, 0.7742], ["Zr", 0.1521, 0.4256, 0.8633], ["O", 0.9607, 0.0942, 0.8134], ["O", 0.7416, 0.7505, 0.9129], ["O", 0.9471, 0.9146, 0.8669], ["O", 0.2937, 0.7022, 0.7036], ["O", 0.8675, 0.6621, 0.8307], ["O", 0.4669, 0.5046, 0.6969], ["Zr", 0.7582, 0.1172, 0.74], ["O", 0.4097, 0.2461, 0.8109], ["Zr", 0.1053, 0.9461, 0.6742], ["O", 0.512, 0.5248, 0.962], ["O", 0.1601, 0.8357, 0.6372], ["Zr", 0.95, 0.8488, 0.934], ["O", 0.4101, 0.7198, 0.7773], ["Zr", 0.2133, 0.5529, 0.789], ["O", 0.5539, 0.9898, 0.7137], ["O", 0.9206, 0.8161, 0.7814], ["O", 0.6673, 0.8368, 0.9651], ["O", 0.946, 0.4173, 0.8579], ["O", 0.1602, 0.8397, 0.9627], ["Zr", 0.5865, 0.44, 0.7291], ["O", 0.4915, 0.4921, 0.6399], ["O", 0.2169, 0.5707, 0.8974], ["O", 0.6667, 0.8233, 0.6388], ["Zr", 0.5974, 0.2565, 0.7895], ["O", 0.3255, 0.1277, 0.8771], ["Er", 0.4917, 0.7484, 0.7298], ["Zr", 0.1977, 0.2219, 0.8064], ["O", 0.0089, 0.9928, 0.641], ["O", 0.9074, 0.6392, 0.7432], ["O", 0.4908, 0.9684, 0.6413], ["O", 0.3214, 0.1736, 0.6408], ["Zr", 0.9069, 0.8874, 0.823], ["O", 0.7058, 0.1089, 0.7906], ["O", 0.8471, 0.1687, 0.6405], ["Zr", 0.371, 0.0447, 0.9324], ["Zr", 0.4231, 0.1033, 0.7169], ["Zr", 0.339, 0.7636, 0.8738], ["O", 0.9826, 0.9919, 0.9654], ["O", 0.9803, 0.6714, 0.9137], ["Zr", 0.5473, 0.693, 0.9374], ["O", 0.0083, 0.4896, 0.6398], ["O", 0.1245, 0.521, 0.7504], ["O", 0.301, 0.6047, 0.8397], ["Er", 0.6736, 0.9949, 0.6696], ["O", 0.7951, 0.1174, 0.8625], ["O", 0.1537, 0.0838, 0.7682], ["O", 0.7055, 0.3624, 0.6414], ["O", 0.2072, 0.2702, 0.8497], ["O", 0.2205, 0.1352, 0.7005], ["O", 0.1449, 0.7426, 0.8602], ["O", 0.3151, 0.8547, 0.9107], ["O", 0.3394, 0.1641, 0.963], ["Zr", 0.8623, 0.5251, 0.6663], ["O", 0.5544, 0.1433, 0.9063], ["Zr", 0.9743, 0.2195, 0.9358], ["O", 0.7379, 0.5667, 0.6938], ["O", 0.1598, 0.9983, 0.8226], ["Zr", 0.1945, 0.9166, 0.7809], ["Zr", 0.7463, 0.9047, 0.8811], ["O", 0.146, 0.9956, 0.9175], ["Zr", 0.8272, 0.8063, 0.7399], ["O", 0.5102, 0.2823, 0.6927], ["Er", 0.5479, 0.892, 0.8066], ["Zr", 0.9442, 0.6111, 0.8679], ["Zr", 0.7174, 0.252, 0.8816], ["Zr", 0.1265, 0.1075, 0.8837], ["O", 0.6714, 0.3455, 0.9641], ["O", 0.8217, 0.667, 0.6399], ["O", 0.9087, 0.0289, 0.9118], ["Zr", 0.817, 0.4732, 0.9358], ["O", 0.8345, 0.3851, 0.7987], ["O", 0.3332, 0.6668, 0.6388], ["O", 0.4502, 0.9292, 0.8448], ["O", 0.647, 0.8057, 0.6942], ["O", 0.121, 0.2842, 0.899], ["O", 0.1678, 0.3375, 0.6974], ["Er", 0.1778, 0.6704, 0.9374], ["Zr", 0.6387, 0.6526, 0.6682], ["O", 0.1693, 0.3303, 0.6411], ["O", 0.841, 0.1593, 0.6972], ["Zr", 0.0038, 0.3192, 0.6723], ["O", 0.8249, 0.1561, 0.966], ["O", 0.7112, 0.913, 0.7517], ["Zr", 0.1687, 0.238, 0.7381], ["O", 0.9569, 0.4546, 0.6963], ["O", 0.948, 0.8923, 0.705], ["O", 0.7479, 0.4527, 0.8919], ["O", 0.1413, 0.3256, 0.9633], ["O", 0.3564, 0.6734, 0.962], ["Zr", 0.0964, 0.6578, 0.7251], ["O", 0.6626, 0.4597, 0.7751], ["Zr", 0.8659, 0.2282, 0.8212], ["O", 0.2248, 0.8823, 0.739], ["O", 0.0835, 0.3698, 0.8158], ["O", 0.8411, 0.6635, 0.9633], ["Zr", 0.2877, 0.7901, 0.6648]]}, "definitions": "The barrier for holes is the channel's valence edge less the insulator's, and that for electrons is the insulator's conduction edge less the channel's. By our own rule, the glass's valence edge passes over one filled level for every 20 anions, which in oxides usually puts it 0.2 to 0.7 eV under the highest, and with nitrogen can put it further. Its conduction edge passes over up to as many empty levels that are spread over fewer than ten atoms.", "run_times": ["r²SCAN and HSE06 on the channel's crystal in our DFT code (8 atoms): 8 s on 16 vCPUs (Intel Xeon).", "melt, quench and vibrations of the glass with PET-MAD, 6 runs (103 atoms): 2,285 to 2,476 s each on 4 vCPUs (AMD EPYC).", "r²SCAN relaxation of the glass in our DFT code, 6 runs (103 atoms): 302 to 1,000 s each on 16 vCPUs (AMD EPYC, Intel Xeon).", "levels of the glass in our DFT code, once with HSE06 and twice with dielectric-dependent PBE0, 6 runs (103 atoms): 288 to 442 s each on 16 vCPUs (AMD EPYC, Intel Xeon).", "melt and quench of the insulator on the channel with PET-MAD, 10 runs (283 atoms): 792 to 1,653 s each on 16 vCPUs (AMD EPYC, Intel Xeon).", "r²SCAN relaxation of the stack in our DFT code, 10 runs (379 atoms): 238 to 551 s each on 16 vCPUs (AMD EPYC)."]}